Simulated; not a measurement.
{"formula": "TiOS", "space_group": "P2_1/m", "property": "Bader charges", "method": {"name": "r²SCAN+rVV10, with Bader's analysis of the density", "program": "our DFT code", "known_error": "In our tests on over 100 crystals, our DFT code's and VASP's mean charges of an element differed by 0.01 e in the median, and by about 0.3 e at most, in perchlorates, where our DFT code's match a calculation with all the electrons."}, "notes": ["A Bader charge is not an oxidation state: in a salt it's usually smaller, and in an alloy it also counts how the atoms share the space.", "Our own script averages the atoms' charges, and gives any maximum of the density on a bond between two like atoms of a non-metal or metalloid to those atoms."], "caution": "The crystal's structure or ground state is in some doubt; see the notes after the results.", "values": {"mean_charges_e": {"Ti": 2.1, "O": -1.17, "S": -0.93}, "mean_basin_volumes_Å3": {"Ti": 7.9, "O": 13.8, "S": 27.6}}, "structure": {"cell": {"a": 5.49, "b": 3.214, "c": 5.987, "beta": 110.87}, "sites": [["Ti", "2e", 0.2351, 0.25, 0.0095], ["O", "2e", 0.8459, 0.25, 0.8512], ["S", "2e", 0.6808, 0.25, 0.2657]], "relaxed_in": "r²SCAN+rVV10", "starting_structure": "a calculated one from the Alexandria database"}, "ground_state": {"method": "r²SCAN+rVV10", "program": "our DFT code", "energy_above_hull_meV_per_atom": 101, "magnetic_order": "none"}, "notes_on_the_results": {"notes": ["The remaining notes are on the crystal's structure and ground state.", "Another structure of this formula, one built by analogy with a form of HfOS, in space group P2_13, lies 20 meV per atom below the crystal.", "At its size, the gap in r²SCAN+rVV10 is typically 20 to 40% too narrow, by our tests, and can be under half the real one."]}, "run_times": {"this_property": ["Our DFT code, r²SCAN+rVV10 single point with Bader charges (6 atoms, 384 k-points): 17 s on 4 vCPUs (AMD EPYC)."]}}